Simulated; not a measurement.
{"formula": "Sr5W3O14", "space_group": "Cc", "property": "elastic stiffness", "method": {"name": "r²SCAN, from the stresses under small strains with the atoms relaxed, at 0 K", "program": "dft", "known_error": "In our tests of r²SCAN on semiconductors and insulators without moments, the bulk modulus was typically 6% from the measured one (167 crystals), and the shear modulus 4%, mostly too high (57)."}, "notes": ["The values leave out spin–orbit coupling.", "The remaining notes are on the crystal's structure and ground state.", "The crystal's structure is within 0.1 Å of space group Aea2.", "The gap in r²SCAN is typically 20 to 30% too narrow, by our tests."], "caution": "Some of these results are doubtful; see the notes after them.", "structure": {"cell": {"a": 10.821, "b": 10.727, "c": 10.876, "beta": 89.99}, "sites": [["Sr", "4a", 0, 0.0003, 0], ["Sr", "4a", -0.0001, 0.5004, 0.0533], ["Sr", "4a", 0.0041, 0.2516, 0.278], ["Sr", "4a", 0.2417, 0.2637, 0.5362], ["Sr", "4a", 0.241, 0.2364, 0.0174], ["W", "4a", 0.2428, 0.4916, 0.7743], ["W", "4a", 0.2428, 0.0086, 0.779], ["W", "4a", 0.484, 0.25, 0.2766], ["O", "4a", 0.0111, 0.2049, 0.6122], ["O", "4a", 0.011, 0.2952, 0.941], ["O", "4a", 0.1266, 0.1275, 0.8214], ["O", "4a", 0.1267, 0.3724, 0.7321], ["O", "4a", 0.1522, 0.431, 0.4026], ["O", "4a", 0.1528, 0.0682, 0.1505], ["O", "4a", 0.1703, 0.3878, 0.168], ["O", "4a", 0.1709, 0.1121, 0.3854], ["O", "4a", 0.336, 0.39, 0.8854], ["O", "4a", 0.3364, 0.1103, 0.6681], ["O", "4a", 0.3531, 0.4316, 0.6521], ["O", "4a", 0.3535, 0.0695, 0.9011], ["O", "4a", 0.3748, 0.1286, 0.2324], ["O", "4a", 0.3746, 0.3712, 0.3209]], "relaxed_in": "r²SCAN", "starting_structure": "a calculated one from the Materials Project"}, "values": {"bulk_modulus_GPa": null, "shear_modulus_GPa": null, "young_modulus_GPa": null, "poisson_ratio": null, "elastically_stable": null, "elastic_constants_GPa": null, "density_g_per_cm3": 6.39}, "ground_state": {"method": "r²SCAN", "program": "dft", "energy_above_hull_meV_per_atom": 68, "magnetic_order": "none"}, "notes_on_the_results": {"notes": ["A strain of about 1% moves atoms by up to 0.18 Å, too far for the stresses to be taken as linear in it, so there are no reliable elastic constants. The crystal is very soft along that motion, or unstable. Atoms of the site Sr3, counting that element's sites in the structure's order, move furthest, one of them roughly along [01−1], under the strain ε₂ = +1%, ε₄ = −1.5% (x along a and y in the plane of a and b).", "A linear fit to the stresses all the same gives, in GPa, C₁₁ = 171, C₁₂ = 57.7, C₁₃ = 70.1, C₂₂ = 176, C₂₃ = 73.8, C₃₃ = 165, C₄₄ = 65.6, C₅₅ = 57.1, C₆₆ = 59.2, C₁₅ = −0.8, C₂₅ = −0.8, C₃₅ = −0.2, C₄₆ = −0.3 (atoms relaxed under strains of about 1%, x along a and y in the plane of a and b). Hill's mean of those gives a bulk modulus of 102 GPa and a shear modulus of 56.7 GPa. These numbers may be far off, and don't count as results."]}, "run_times": {"this_property": ["r²SCAN relaxation in a fixed cell for the elastic constants, 2 runs (44 atoms, 32 k-points): 2.6 min (8 steps) and 6.4 min (6 steps) on 4 vCPUs.", "r²SCAN relaxation in a fixed cell for the elastic constants, 5 runs (44 atoms, 32 k-points): from 85 s (9 steps) to 2.2 min (7 steps) on 16 vCPUs (AMD EPYC), summing to 8.7 min.", "r²SCAN relaxation in a fixed cell for the elastic constants (44 atoms, 32 k-points, 8 steps): 7 s on one H100 GPU.", "Together these used 2.9 vCPU-hours and 7 s of an H100."]}}